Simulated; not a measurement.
{"formula": "Y2Pt4InGa3", "space_group": "P-4m2", "property": "Bader charges", "method": {"name": "r²SCAN, with Bader's analysis of the density", "program": "our DFT code", "known_error": "In our tests on over 100 crystals, our DFT code's and VASP's mean charges of an element differed by 0.01 e in the median, and by about 0.3 e at most, in perchlorates, where our DFT code's match a calculation with all the electrons."}, "notes": ["Sites are numbered by element in the order of the structure's list, and are given only where an element's atoms differ by 0.05 e or more.", "A Bader charge is not an oxidation state: in a salt it's usually smaller, and in an alloy it also counts how the atoms share the space.", "Our own script averages the atoms' charges, and gives any maximum of the density on a bond between two like atoms of a non-metal or metalloid to those atoms.", "Electrons between the atoms, as in an electride, count as an atom's unless the density has a maximum there.", "The values leave out spin–orbit coupling."], "values": {"mean_charges_e": {"Y": 1.86, "Pt": -1.33, "In": 0.49, "Ga": 0.37}, "charges_of_unlike_sites_e": {"Pt1": -0.97, "Pt2": -0.97, "Pt3": -1.7, "Ga1": 0.28, "Ga2": 0.42}, "mean_basin_volumes_Å3": {"Y": 15.6, "Pt": 24.3, "In": 17.9, "Ga": 14.4}}, "structure": {"cell": {"a": 4.1, "c": 11.276}, "sites": [["Y", "2g", 0, 0.5, 0.2449], ["Pt", "1a", 0, 0, 0], ["Pt", "1b", 0.5, 0.5, 0], ["Pt", "2g", 0, 0.5, 0.6552], ["In", "1c", 0.5, 0.5, 0.5], ["Ga", "1d", 0, 0, 0.5], ["Ga", "2g", 0, 0.5, 0.8708]], "relaxed_in": "r²SCAN", "starting_structure": "a calculated one from the Alexandria database"}, "ground_state": {"method": "r²SCAN", "program": "our DFT code", "energy_above_hull_meV_per_atom": 54, "magnetic_order": "none"}, "run_times": {"this_property": ["Our DFT code, r²SCAN single point with Bader charges (10 atoms, 432 k-points): 28 s on 4 vCPUs (AMD EPYC)."]}}